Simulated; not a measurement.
{"subject": "Segregation of Ni in place of Ru to the Σ7 (321)[-111] symmetric tilt boundary of RuAl (CsCl type)", "series": ["Guests in place of Ru at the Σ7 (321)[-111] symmetric tilt boundary of RuAl (CsCl type), in which the guest changes", "Ni in place of Ru at the grain boundaries of RuAl (CsCl type), in which the boundary changes"], "method": "Plane-wave PAW r²SCAN, at a cutoff of 480 eV, with no spin–orbit coupling, zero-point energy or entropy. The periodic cell has 180 sites and one guest for every 1.00 nm² of the boundary, 9.4 Å from its images. Its size is fixed, and its second boundary, whose atoms are held, is 12.2 Å away. The learned potential PET-MAD proposed forms at the boundary from 52 starts. r²SCAN relaxed 7 of those forms, mostly the likeliest to be lowest. The perfect crystal, in a cell of 128 sites, was searched likewise. Throughout, the perfect crystal included, the guest replaces one Ru atom. It may prefer another sort of site, which isn't compared here. A guest beside a vacancy wasn't tried, and a large one may lie lower there. Relaxations ran to 0.015 eV/Å, looser than the program's default, on 4 k-points with a Gaussian smearing of 0.25 eV. Each energy is a single point on 23 k-points, at a smearing of 0.15 eV, with a search for lower electronic states, extrapolated to no smearing. In those the program solves a few k-points and interpolates to the rest, which isn't its default, and the search's trials take a coarser mesh. The other cells' meshes are about as dense. The other methods are such single points on r²SCAN's lowest structures, scaled to their own volume of RuAl: PBEsol (360 eV, lengths × 0.9975) and RPBE (360 eV, lengths × 1.0131). Neighbours are an element's atoms up to 1.25 times as far as its nearest. A segregation energy is a form's energy less that of the guest's lowest form in the perfect crystal, so a negative one means that the boundary binds it. Whether the guest would dissolve or precipitate isn't tested.", "known_errors": "In our tests on 6 cases in conducting compounds, twice the area moved the lowest segregation energy by 0.03 eV on average (3% of the mean size, and at most 0.05 eV), and the change in the work of separation by 0.02 eV on average (2% of the mean size, and at most 0.03 eV). Harder searches on other potentials found a form over 0.05 eV lower, in the bulk or at the boundary, in 1 of 20 random cases, and on the faces in 1 of 20. The wider cells were of NiAl, RuAl and TiN, the searches were in those, ZrN and TaN, and neither had a silicide or an antisite.", "lab_check": "Too few measurements could be compared to pass or fail our segregation energies in conducting compounds. Against the only one, a loosely measured free energy in NiAl, r²SCAN bound the guest too strongly, by 438% of the measured size.", "clean_boundary": {"method": "r²SCAN", "crystal": "CsCl type", "sigma": 7, "disorientation_deg": 38.21, "energy_J_m2": 1.542, "excess_volume_A": 0.24, "work_of_separation_J_m2": 3.82, "roomiest_hole_radius_A": 1.94, "roomiest_hole_radius_in_the_bulk_A": 1.67, "repeat_in_coincidence_cells": 1, "found_by": "A search of 764 trials on interatomic potentials, ranked by the learned PET-MAD, varied the grains' slide, the boundary's number of atoms and its repeat, at the crystal's composition. r²SCAN relaxed the lowest candidates, and this is the lowest of those that ended soundly, or the simplest that ties with it."}, "in_the_perfect_crystal": [{"form": "in place of Ru", "r²SCAN": {"site_without_the_guest": {"neighbours": "8 Al at a mean 2.58 Å and 6 Ru at a mean 2.98 Å", "Voronoi_volume_A3": 13.3}, "guest_to_neighbours_A": {"Al": [2.59, 2.59, 2.59, 2.59, 2.59, 2.59, 2.59, 2.59], "Ru": [2.95, 2.95, 2.95, 2.95, 2.95, 2.95]}, "guest_Voronoi_volume_A3": 13.2, "largest_move_of_the_host_A": 0.03, "guest_Bader_charge_e": -1.07}}], "at_the_boundary": [{"form": "in place of Ru, on the plane (the tightest site)", "such_places_per_nm2": 3.0, "r²SCAN": {"site_without_the_guest": {"neighbours": "7 Al at a mean 2.55 Å and 5 Ru at a mean 2.84 Å", "Voronoi_volume_A3": 13.1}, "guest_to_neighbours_A": {"Al": [2.41, 2.41, 2.45, 2.47, 2.49, 2.5, 2.63], "Ru": [2.73, 2.77, 2.77, 2.82, 2.98]}, "guest_Voronoi_volume_A3": 12.2, "largest_move_of_the_host_A": 0.27, "guest_Bader_charge_e": -1.63, "segregation_energy_eV": -0.52}}, {"form": "in place of Ru, 2.1 Å from the plane", "such_places_per_nm2": 3.0, "r²SCAN": {"site_without_the_guest": {"neighbours": "7 Al at a mean 2.58 Å and 5 Ru at a mean 2.89 Å", "Voronoi_volume_A3": 13.6}, "guest_to_neighbours_A": {"Al": [2.41, 2.5, 2.51, 2.53, 2.59, 2.6, 2.67], "Ru": [2.65, 2.76, 2.83, 2.88, 3.05]}, "guest_Voronoi_volume_A3": 13.1, "largest_move_of_the_host_A": 0.12, "guest_Bader_charge_e": -1.11, "segregation_energy_eV": -0.14}}, {"form": "in place of Ru, 2.2 Å from the plane", "such_places_per_nm2": 3.0, "r²SCAN": {"site_without_the_guest": {"neighbours": "8 Al at a mean 2.60 Å and 6 Ru at a mean 3.00 Å", "Voronoi_volume_A3": 13.4}, "guest_to_neighbours_A": {"Al": [2.4, 2.54, 2.54, 2.56, 2.57, 2.66, 2.66], "Ru": [2.72, 2.77, 2.86, 2.93, 3.12]}, "guest_Voronoi_volume_A3": 13.3, "largest_move_of_the_host_A": 0.25, "guest_Bader_charge_e": -1.04, "segregation_energy_eV": 0.0}}, {"form": "in place of Ru, 1.4 Å from the plane", "such_places_per_nm2": 3.0, "r²SCAN": {"site_without_the_guest": {"neighbours": "7 Al at a mean 2.57 Å and 6 Ru at a mean 2.92 Å", "Voronoi_volume_A3": 13.4}, "guest_to_neighbours_A": {"Al": [2.44, 2.47, 2.55, 2.57, 2.58, 2.64, 2.64], "Ru": [2.65, 2.77, 2.86, 2.88, 2.95, 3.13]}, "guest_Voronoi_volume_A3": 13.0, "largest_move_of_the_host_A": 0.15, "guest_Bader_charge_e": -1.04, "segregation_energy_eV": 0.01}}, {"form": "in place of Ru, 1.2 Å from the plane", "such_places_per_nm2": 3.0, "r²SCAN": {"site_without_the_guest": {"neighbours": "7 Al at a mean 2.59 Å and 6 Ru at a mean 2.94 Å", "Voronoi_volume_A3": 13.8}, "guest_to_neighbours_A": {"Al": [2.47, 2.49, 2.54, 2.58, 2.59, 2.62, 2.64], "Ru": [2.64, 2.79, 2.86, 2.9, 2.95, 3.15]}, "guest_Voronoi_volume_A3": 13.1, "largest_move_of_the_host_A": 0.32, "guest_Bader_charge_e": -1.03, "segregation_energy_eV": 0.11}}, {"form": "in place of Ru, 2.9 Å from the plane", "such_places_per_nm2": 3.0, "r²SCAN": {"site_without_the_guest": {"neighbours": "8 Al at a mean 2.60 Å and 6 Ru at a mean 3.03 Å", "Voronoi_volume_A3": 13.5}, "guest_to_neighbours_A": {"Al": [2.46, 2.56, 2.58, 2.59, 2.6, 2.61, 2.62, 2.92], "Ru": [2.77, 2.85, 2.91, 3.0, 3.01, 3.38]}, "guest_Voronoi_volume_A3": 13.5, "largest_move_of_the_host_A": 0.13, "guest_Bader_charge_e": -1.02, "segregation_energy_eV": 0.14}}, {"form": "in place of Ru, 0.2 Å from the plane (the roomiest site)", "such_places_per_nm2": 3.0, "r²SCAN": {"site_without_the_guest": {"neighbours": "8 Al at a mean 2.74 Å and 7 Ru at a mean 3.22 Å", "Voronoi_volume_A3": 15.6}, "guest_off_that_site_A": 0.36, "guest_to_neighbours_A": {"Al": [2.55, 2.58, 2.59, 2.6, 2.62, 2.72, 2.74], "Ru": [2.81, 2.96, 3.02, 3.08, 3.13]}, "guest_Voronoi_volume_A3": 15.2, "largest_move_of_the_host_A": 0.1, "guest_Bader_charge_e": -0.88, "segregation_energy_eV": 0.55}}], "lowest_form": {"segregation_energy_eV": {"r²SCAN": -0.52, "PBEsol": -0.56, "RPBE": -0.45}, "agreement": "The methods agree on the sign. In r²SCAN, PBEsol and RPBE the boundary binds the guest. They span 0.11 eV, or 20% of the largest."}, "structure": {"about": "The lowest form at the boundary, relaxed in r²SCAN, in Å, from the guest outwards. The boundary is normal to z.", "cell": [[8.611, -6.444, 0.0], [6.889, 6.444, 0.0], [0.0, 0.0, 24.395]], "atoms": "Ni 0.00 0.00 0.00; Al -0.94 -0.48 2.17; Al -0.90 -0.58 -2.16; Al 0.93 1.79 -1.40; Al 0.89 1.85 1.37; Al -2.49 -0.06 0.00; Al 0.87 -2.35 -0.04; Al 2.63 -0.04 0.01; Ru 1.63 -0.53 2.12; Ru 1.68 -0.61 -2.12; Ru -1.62 1.82 -1.33; Ru -1.65 1.88 1.29; Ru -1.70 -2.45 -0.03; Ru 0.09 -2.74 2.77; Ru 0.04 1.27 -3.71; Ru 0.00 1.38 3.69; Ru 0.03 3.96 -0.05; Ru 0.13 -2.84 -2.79; Ru -3.48 -0.60 -2.14; Ru -3.53 -0.50 2.13; Ru 3.49 1.90 1.29; Ru 3.53 1.84 -1.31; Ru 3.45 -2.44 -0.05; Al -0.72 3.60 -2.86; Al -2.48 -2.75 2.83; Al -2.55 1.26 -3.71; Al -2.55 3.94 -0.10; Al 2.57 1.36 3.70; Al -2.44 -2.84 -2.85; Al 2.61 1.25 -3.71; Al 0.82 -0.92 4.54; Al -0.76 3.68 2.83; Al -2.58 1.37 3.69; Al 0.88 -1.03 -4.54; Al 4.17 -0.48 2.24; Al 2.69 -2.76 2.85; Al 4.23 -0.58 -2.21; Al -4.23 1.82 -1.39; Al -0.83 -4.54 1.37; Al 2.73 -2.84 -2.87; Al -4.26 1.92 1.37; Al -0.79 -4.63 -1.39; Ru -1.75 -0.93 4.50; Ru 1.85 3.60 -2.82; Ru -1.69 -1.04 -4.52; Al -4.28 -2.48 -0.10; Ru 1.81 3.70 2.78; Ru 1.78 -4.53 1.28; Ru 1.81 -4.58 -1.30; Ru -5.11 -0.07 0.03; Ru 5.22 -0.09 0.03; Ru -3.32 3.61 -2.82; Ru -3.35 3.71 2.79; Ru 3.41 -0.94 4.53; Ru 3.47 -1.04 -4.54; Al 0.94 3.12 -5.25; Al -0.83 -3.21 5.23; Al -0.82 0.80 -6.10; Al -0.87 0.92 6.08; Al 0.89 3.23 5.23; Al -0.78 -3.32 -5.24; Ru -1.66 3.11 -5.26; Al 0.85 -5.07 3.70; Al -4.29 -1.04 -4.55; Al -4.34 -0.93 4.54; Ru 1.71 0.93 6.09; Ru -1.71 3.23 5.25; Ru 1.73 -3.22 5.25; Ru 1.76 0.80 -6.10; Al -0.77 6.37 0.00; Al 0.89 -5.19 -3.71; Ru -5.13 1.27 -3.70; Ru 1.78 -3.33 -5.26; Ru -5.16 1.38 3.69; Ru 5.17 1.38 3.69; Al -6.10 -0.58 -2.21; Ru 5.21 1.27 -3.70; Al -6.16 -0.49 2.23; Ru -3.41 0.80 -6.09; Ru 3.51 3.11 -5.25; Ru -3.43 -3.22 5.24; Ru 0.02 5.40 -4.53; Ru -3.45 0.93 6.08; Ru -0.04 -1.38 6.92; Ru 0.01 -1.50 -6.93; Ru -0.04 5.51 4.53; Ru 6.78 -0.50 2.14; Ru 6.84 -0.60 -2.14; Al -4.23 3.12 -5.25; Al -4.28 3.23 5.24; Al 2.53 -1.38 6.92; Al 4.30 0.93 6.09; Al -2.63 -1.38 6.91; Al 4.34 0.80 -6.10; Al -2.58 -1.51 -6.94; Al 2.58 -1.51 -6.95; Al 5.99 -0.92 4.56; Al 6.04 -1.03 -4.55; Ru 0.08 2.66 -7.65; Ru 0.01 2.79 7.64; Ru -0.01 -5.51 6.09; Ru 0.04 -5.64 -6.10; Al -2.50 2.65 -7.63; Al 2.67 2.65 -7.62; Al 0.87 -3.67 7.64; Al -2.57 2.77 7.64; Al 0.84 0.49 8.47; Al 2.60 2.78 7.64; Al 0.90 0.33 -8.48; Al -0.86 4.93 -6.95; Al 0.94 -3.80 -7.63; Al -5.99 0.80 -6.10; Al -6.04 0.93 6.08; Al -0.91 5.06 6.92; Ru -1.72 -3.65 7.65; Ru -1.75 0.47 8.47; Ru -1.70 0.33 -8.49; Ru -1.65 -3.78 -7.65; Ru 5.13 -1.38 6.93; Ru -5.20 -1.38 6.92; Ru -5.15 -1.50 -6.93; Ru 5.18 -1.50 -6.93; Ru 3.42 0.47 8.47; Ru 3.45 -3.66 7.65; Ru 3.47 0.33 -8.49; Ru 3.52 -3.79 -7.65; Al -4.27 0.33 -8.48; Al -4.32 0.49 8.47; Al -0.97 -1.85 9.33; Al -0.92 -1.98 -9.35; Ru 1.63 -1.84 9.35; Ru 1.66 -2.01 -9.40; Ru -3.54 -1.83 9.34; Al -0.67 2.18 -9.93; Ru -3.50 -2.01 -9.40; Al -0.80 2.34 9.97; Al 0.81 4.47 -9.35; Al 4.20 -1.85 9.33; Al 6.01 0.49 8.47; Al 0.76 4.60 9.33; Al 6.06 0.33 -8.48; Ru 1.88 2.18 -10.04; Al 4.25 -1.98 -9.35; Ru 1.76 2.36 10.05; Ru -1.78 4.43 -9.40; Ru -1.81 4.61 9.35; Ru -3.29 2.18 -10.04; Ru 0.04 -4.09 10.05; Ru -0.10 -0.05 10.87; Ru -3.40 2.36 10.05; Ru 0.16 -4.26 -10.04; Ru 0.00 -0.19 -10.92; Ru -6.86 0.33 -8.49; Ru -6.91 0.47 8.47; Al 2.51 -0.03 10.80; Al 2.64 -4.10 9.97; Al -2.66 -0.03 10.80; Al 4.50 2.18 -9.93; Al -2.56 -0.23 -10.83; Al 4.37 2.35 9.97; Al 2.61 -0.23 -10.83; Al 2.78 -4.27 -9.93; Ru 5.06 -0.05 10.87; Ru -5.27 -0.05 10.87; Ru 5.16 -0.19 -10.92; Ru -5.17 -0.19 -10.92; Al 0.85 -2.19 11.96; Al 0.77 1.82 -12.19; Ru -1.78 1.86 -12.13; Ru -1.73 -2.23 12.09; Al -0.84 6.22 -10.83; Ru 3.39 1.86 -12.13; Ru 3.44 -2.23 12.09; Ru -0.01 4.22 12.09; Al -4.32 -2.19 11.96; Al -2.60 4.25 11.96; Al -0.95 -4.63 -12.19; Ru 1.67 -4.58 -12.13; Al -4.39 1.82 -12.19; Al 7.68 -0.03 10.80"}, "run_times": ["relaxations with the learned potential PET-MAD, which propose the guest's sites, 2 runs (128 to 180 atoms): 53 to 268 s each on 16 vCPUs (AMD EPYC).", "r²SCAN relaxation, 4 runs (128 to 180 atoms): 106 to 849 s each on 8 vCPUs (AMD EPYC, AMD EPYC 9755, Intel Xeon).", "r²SCAN single point, with a search for lower electronic states, in the DFT code (128 atoms): 36 s on one H200.", "r²SCAN single point, with a search for lower electronic states, in the DFT code (128 atoms): 26 s on one H100.", "PBEsol stresses of the perfect crystal, for its lattice, in the DFT code (2 atoms): 5 s on 16 vCPUs (AMD EPYC).", "PBEsol single point, with a search for lower electronic states, in the DFT code (128 atoms): 18 s on one H200.", "PBEsol single point, with a search for lower electronic states, in the DFT code, 2 runs (128 to 180 atoms): 79 to 414 s each on 16 vCPUs (AMD EPYC, Intel Xeon).", "RPBE stresses of the perfect crystal, for its lattice, in the DFT code (2 atoms): 5 s on 16 vCPUs (AMD EPYC).", "RPBE single point, with a search for lower electronic states, in the DFT code, 2 runs (128 to 180 atoms): 20 to 22 s each on one H100.", "RPBE single point, with a search for lower electronic states, in the DFT code, 2 runs (128 to 180 atoms): 94 to 394 s each on 16 vCPUs (AMD EPYC).", "r²SCAN relaxation, 7 runs (180 atoms): 272 to 683 s each on 16 vCPUs (AMD EPYC, Intel Xeon, Intel Xeon 6975P-C).", "r²SCAN single point, with a search for lower electronic states, in the DFT code (180 atoms): 771 s on 16 vCPUs (AMD EPYC).", "r²SCAN single point, with a search for lower electronic states, in the DFT code, 7 runs (180 atoms): 399 to 795 s each on 32 vCPUs (AMD EPYC, AMD EPYC 9755).", "PBEsol single point, with a search for lower electronic states, in the DFT code (180 atoms): 21 s on one H100."]}